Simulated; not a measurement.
{"series": "On β-ZrF₄(100) with one added ZrF₄ unit, a reagent hands one NMe₂ to one Zr atom, and leaves with one of the surface's halogen atoms", "what_changes": "the reagent", "about": "These values are gathered from the members' own records, and the series may have further members that aren't given here. A pair of members is compared in the methods that have both. The methods disagree on it if two put it in opposite orders, each by more than any stated margin, and it's otherwise too close to tell if one is within that margin. Signs are counted likewise. A percentage is null where the mean size is within the margin. Agreement between methods doesn't show that they're right.", "quantities": [{"quantity": "the barrier from the lowest earlier minimum on the surface to the saddle, in eV", "methods_and_checks": ["A model of a step in thermal atomic layer etching. Materials and reagents are varied systematically, so this pair needn't be a known or workable etch. A star marks what is bound to the surface. Each gas is the one written molecule, though some would condense or form dimers, as those of Al and Ga do strongly. Plane-wave PAW DFT on slabs in the DFT code, with no zero-point terms. A learned potential proposed the structures, r²SCAN+rVV10 converged them, and any other method is a single point on those. This sort missed our check against the temperatures at which chlorosilanes begin to exchange Cl for F on fluoride powders, which tests only an order. Over 14 cases, the path's highest point over the free reagent in r²SCAN+rVV10 put 16 of 22 like pairs (73%) in the measured order, where the mark was 75% and chance gives 50%. No other reagent or sort of surface was tested. Si(CH₃)₄, which doesn't react, lay above SiCl₄ on 5 of the 5 fluorides that have both values, where the mark was 5 of 6. No single step's measured barrier was found. RPBE has no dispersion term, so can put a state that dispersion binds, as it does a large adsorbed molecule, far too high. The methods' agreement is therefore also counted without it. A search with twice the effort and another seed led DFT to a highest saddle or a product over 0.1 eV lower in 8 of 28 repeated cases (by up to 1.19 eV), and to another sort of outcome in 3. On bare oxides alone, it found a lower one in 4 of 7. "], "members": [{"member": "Ga(NMe₂)₃", "note": "F* + Ga(NMe₂)₃ → NMe₂* + GaF(NMe₂)₂. NMe₂ is dimethylamide. Ga goes to a bridging F of the same Zr atom. In r²SCAN+rVV10 this path's own products lie 1.3 eV above the saddle. Its starting surface lies 0.1 eV above its lowest form. Its own record lists a doubt.", "HSE06-D3(BJ)": 0.91, "rev-vdW-DF2": 0.82, "RPBE": 0.73}, {"member": "Si(CH₃)₃(NMe₂)", "note": "F* + Si(CH₃)₃(NMe₂) → NMe₂* + SiF(CH₃)₃. NMe₂ is dimethylamide. Si goes to a terminal F of the same Zr atom. Its starting surface lies 0.1 eV above its lowest form. Its own record lists a doubt. It counts from the gas bound at another site.", "r²SCAN+rVV10": 1.43, "HSE06-D3(BJ)": 1.37, "rev-vdW-DF2": 1.24, "RPBE": 1.12, "ωB97M-V": 1.51}]}, {"quantity": "the saddle's energy from the gas, in eV", "methods_and_checks": ["A model of a step in thermal atomic layer etching. Materials and reagents are varied systematically, so this pair needn't be a known or workable etch. A star marks what is bound to the surface. Each gas is the one written molecule, though some would condense or form dimers, as those of Al and Ga do strongly. Plane-wave PAW DFT on slabs in the DFT code, with no zero-point terms. A learned potential proposed the structures, r²SCAN+rVV10 converged them, and any other method is a single point on those. This sort missed our check against the temperatures at which chlorosilanes begin to exchange Cl for F on fluoride powders, which tests only an order. Over 14 cases, the path's highest point over the free reagent in r²SCAN+rVV10 put 16 of 22 like pairs (73%) in the measured order, where the mark was 75% and chance gives 50%. No other reagent or sort of surface was tested. Si(CH₃)₄, which doesn't react, lay above SiCl₄ on 5 of the 5 fluorides that have both values, where the mark was 5 of 6. No single step's measured barrier was found. RPBE has no dispersion term, so can put a state that dispersion binds, as it does a large adsorbed molecule, far too high. The methods' agreement is therefore also counted without it. A search with twice the effort and another seed led DFT to a highest saddle or a product over 0.1 eV lower in 8 of 28 repeated cases (by up to 1.19 eV), and to another sort of outcome in 3. On bare oxides alone, it found a lower one in 4 of 7. "], "members": [{"member": "Ga(NMe₂)₃", "note": "F* + Ga(NMe₂)₃ → NMe₂* + GaF(NMe₂)₂. NMe₂ is dimethylamide. Ga goes to a bridging F of the same Zr atom. In r²SCAN+rVV10 this path's own products lie 1.3 eV above the saddle. Its starting surface lies 0.1 eV above its lowest form. Its own record lists a doubt.", "r²SCAN+rVV10": -1.33, "HSE06-D3(BJ)": -1.02, "rev-vdW-DF2": -0.85, "RPBE": 0.99}, {"member": "Si(CH₃)₃(NMe₂)", "note": "F* + Si(CH₃)₃(NMe₂) → NMe₂* + SiF(CH₃)₃. NMe₂ is dimethylamide. Si goes to a terminal F of the same Zr atom. Its starting surface lies 0.1 eV above its lowest form. Its own record lists a doubt.", "r²SCAN+rVV10": -0.29, "HSE06-D3(BJ)": -0.17, "rev-vdW-DF2": -0.09, "RPBE": 0.96, "ωB97M-V": -0.22}], "agreement": {"margin": 0.03, "all methods but RPBE": {"on_each_member's_sign": {"agree": 2, "disagree": 0}, "on_each_pair's_order": {"agree": 1, "disagree": 0}}, "all methods": {"on_each_member's_sign": {"agree": 0, "disagree": 2}, "on_each_pair's_order": {"agree": 0, "disagree": 0, "too_close_to_tell": 1}}, "HSE06-D3(BJ) against r²SCAN+rVV10": {"on_each_member's_sign": {"agree": 2, "disagree": 0}, "on_each_pair's_order": {"agree": 1, "disagree": 0}, "mean_difference": 0.215, "mean_absolute_difference_as_percent_of_the_mean_size": 26.5, "mean_absolute_difference_in_changes_between_members_as_percent_of_their_mean_size": 18.3}, "rev-vdW-DF2 against r²SCAN+rVV10": {"on_each_member's_sign": {"agree": 2, "disagree": 0}, "on_each_pair's_order": {"agree": 1, "disagree": 0}, "mean_difference": 0.34, "mean_absolute_difference_as_percent_of_the_mean_size": 42.0, "mean_absolute_difference_in_changes_between_members_as_percent_of_their_mean_size": 26.9}, "RPBE against r²SCAN+rVV10": {"on_each_member's_sign": {"agree": 0, "disagree": 2}, "on_each_pair's_order": {"agree": 0, "disagree": 0, "too_close_to_tell": 1}, "mean_difference": 1.79, "mean_absolute_difference_as_percent_of_the_mean_size": 220.4, "mean_absolute_difference_in_changes_between_members_as_percent_of_their_mean_size": 102.9}}}, {"quantity": "the adsorption energy, in eV", "methods_and_checks": ["A model of a step in thermal atomic layer etching. Materials and reagents are varied systematically, so this pair needn't be a known or workable etch. A star marks what is bound to the surface. Each gas is the one written molecule, though some would condense or form dimers, as those of Al and Ga do strongly. Plane-wave PAW DFT on slabs in the DFT code, with no zero-point terms. A learned potential proposed the structures, r²SCAN+rVV10 converged them, and any other method is a single point on those. This sort missed our check against the temperatures at which chlorosilanes begin to exchange Cl for F on fluoride powders, which tests only an order. Over 14 cases, the path's highest point over the free reagent in r²SCAN+rVV10 put 16 of 22 like pairs (73%) in the measured order, where the mark was 75% and chance gives 50%. No other reagent or sort of surface was tested. Si(CH₃)₄, which doesn't react, lay above SiCl₄ on 5 of the 5 fluorides that have both values, where the mark was 5 of 6. No single step's measured barrier was found. RPBE has no dispersion term, so can put a state that dispersion binds, as it does a large adsorbed molecule, far too high. The methods' agreement is therefore also counted without it. A search with twice the effort and another seed led DFT to a highest saddle or a product over 0.1 eV lower in 8 of 28 repeated cases (by up to 1.19 eV), and to another sort of outcome in 3. On bare oxides alone, it found a lower one in 4 of 7. "], "members": [{"member": "Ga(NMe₂)₃", "note": "F* + Ga(NMe₂)₃ → NMe₂* + GaF(NMe₂)₂. NMe₂ is dimethylamide. The gas is bound as an adduct, by its Ga to the surface's F. Its starting surface lies 0.1 eV above its lowest form. Its own record lists a doubt.", "HSE06-D3(BJ)": -1.93, "rev-vdW-DF2": -1.67, "RPBE": 0.27}, {"member": "Si(CH₃)₃(NMe₂)", "note": "F* + Si(CH₃)₃(NMe₂) → NMe₂* + SiF(CH₃)₃. NMe₂ is dimethylamide. Its starting surface lies 0.1 eV above its lowest form. Its own record lists a doubt.", "r²SCAN+rVV10": -1.71, "HSE06-D3(BJ)": -1.54, "rev-vdW-DF2": -1.33, "RPBE": 0.4, "ωB97M-V": -1.73}]}, {"quantity": "the reaction energy, in eV", "methods_and_checks": ["A model of a step in thermal atomic layer etching. Materials and reagents are varied systematically, so this pair needn't be a known or workable etch. A star marks what is bound to the surface. Each gas is the one written molecule, though some would condense or form dimers, as those of Al and Ga do strongly. Plane-wave PAW DFT on slabs in the DFT code, with no zero-point terms. A learned potential proposed the structures, r²SCAN+rVV10 converged them, and any other method is a single point on those. This sort missed our check against the temperatures at which chlorosilanes begin to exchange Cl for F on fluoride powders, which tests only an order. Over 14 cases, the path's highest point over the free reagent in r²SCAN+rVV10 put 16 of 22 like pairs (73%) in the measured order, where the mark was 75% and chance gives 50%. No other reagent or sort of surface was tested. Si(CH₃)₄, which doesn't react, lay above SiCl₄ on 5 of the 5 fluorides that have both values, where the mark was 5 of 6. No single step's measured barrier was found. RPBE has no dispersion term, so can put a state that dispersion binds, as it does a large adsorbed molecule, far too high. The methods' agreement is therefore also counted without it. A search with twice the effort and another seed led DFT to a highest saddle or a product over 0.1 eV lower in 8 of 28 repeated cases (by up to 1.19 eV), and to another sort of outcome in 3. On bare oxides alone, it found a lower one in 4 of 7. "], "members": [{"member": "Ga(NMe₂)₃", "note": "F* + Ga(NMe₂)₃ → NMe₂* + GaF(NMe₂)₂. NMe₂ is dimethylamide. The surfaces before and after are each in the lowest form that was found with the ligand on that atom, and not the path's own. In that form the metal atom has moved by 2.2 Å, and the value includes that. Any moves count from a rebuilt surface, 0.06 eV below the prepared one in r²SCAN+rVV10, in which the Zr atom has 6 F as neighbours. r²SCAN+rVV10 chose those forms, and in rev-vdW-DF2, RPBE and HSE06-D3(BJ) the path's own starting surface is lower. Its own record lists a doubt.", "r²SCAN+rVV10": -0.19, "rev-vdW-DF2": -0.37, "RPBE": -0.7, "HSE06-D3(BJ)": -0.41, "ωB97M-V": -0.06}, {"member": "Si(CH₃)₃(NMe₂)", "note": "F* + Si(CH₃)₃(NMe₂) → NMe₂* + SiF(CH₃)₃. NMe₂ is dimethylamide. The surfaces before and after are each in the lowest form that was found with the ligand on that atom, and not the path's own. In that form the metal atom has moved by 2.2 Å, and the value includes that. Any moves count from a rebuilt surface, 0.06 eV below the prepared one in r²SCAN+rVV10, in which the Zr atom has 6 F as neighbours. r²SCAN+rVV10 chose those forms, and in rev-vdW-DF2, RPBE and HSE06-D3(BJ) the path's own starting surface is lower. Its own record lists a doubt.", "r²SCAN+rVV10": -0.56, "rev-vdW-DF2": -0.7, "RPBE": -0.99, "HSE06-D3(BJ)": -0.75, "ωB97M-V": -0.41}], "agreement": {"margin": 0.03, "all methods but RPBE": {"on_each_member's_sign": {"agree": 2, "disagree": 0}, "on_each_pair's_order": {"agree": 1, "disagree": 0}}, "all methods": {"on_each_member's_sign": {"agree": 2, "disagree": 0}, "on_each_pair's_order": {"agree": 1, "disagree": 0}}, "rev-vdW-DF2 against r²SCAN+rVV10": {"on_each_member's_sign": {"agree": 2, "disagree": 0}, "on_each_pair's_order": {"agree": 1, "disagree": 0}, "mean_difference": -0.16, "mean_absolute_difference_as_percent_of_the_mean_size": 42.7, "mean_absolute_difference_in_changes_between_members_as_percent_of_their_mean_size": 10.8}, "HSE06-D3(BJ) against r²SCAN+rVV10": {"on_each_member's_sign": {"agree": 2, "disagree": 0}, "on_each_pair's_order": {"agree": 1, "disagree": 0}, "mean_difference": -0.205, "mean_absolute_difference_as_percent_of_the_mean_size": 54.7, "mean_absolute_difference_in_changes_between_members_as_percent_of_their_mean_size": 8.1}, "ωB97M-V against r²SCAN+rVV10": {"on_each_member's_sign": {"agree": 2, "disagree": 0}, "on_each_pair's_order": {"agree": 1, "disagree": 0}, "mean_difference": 0.14, "mean_absolute_difference_as_percent_of_the_mean_size": 37.3, "mean_absolute_difference_in_changes_between_members_as_percent_of_their_mean_size": 5.4}, "RPBE against r²SCAN+rVV10": {"on_each_member's_sign": {"agree": 2, "disagree": 0}, "on_each_pair's_order": {"agree": 1, "disagree": 0}, "mean_difference": -0.47, "mean_absolute_difference_as_percent_of_the_mean_size": 125.3, "mean_absolute_difference_in_changes_between_members_as_percent_of_their_mean_size": 21.6}}}]}